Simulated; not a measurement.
{"formula": "RbVF3", "space_group": "Pm-3m", "property": "phonon spectrum", "method": {"name": "harmonic phonons by finite displacements in r²SCAN+U", "program": "The DFT code for the forces and phonopy 4.13 for the interpolation, with our own scripts for the force constants and sums", "known_error": "In our tests of r²SCAN on magnetic insulators, mostly with a U, the highest optical frequency at Γ, without any longitudinal shift, was typically 1% from the measured one and at worst 35% (17 crystals), and the entropy, which lacks the spins' part, up to 22% too low (4)."}, "notes": ["The force constants are from frozen waves at 6 distinct wavevectors, on a superlattice that is at least 14 Å across.", "The LO–TO splitting is from Born charges and ε∞ found by perturbation theory with PBEsol+U, on the crystal as relaxed in PBEsol+U, with a U of 2.4 eV on V, so the longitudinal modes and the highest frequency are less sure than the rest.", "The optical frequencies at Γ are without the shift of the longitudinal modes.", "The sums over the modes are given whether or not the crystal survives to each temperature, and leave out anharmonicity, thermal expansion and the spins' part.", "An instability between the calculated wavevectors could be missed, as could a weak one to a uniform strain.", "The Debye temperature is that of a Debye spectrum with the same mean frequency, and can lie far from the usual one, which rests on the sound waves.", "The dispersion's lines are in the reciprocal axes of the conventional cell, and run from Γ up to the wave that doubles the primitive cell. A point with * is interpolated, which is least sure for the lowest branches, and can make a real mode imaginary. At ζ = 0 the longitudinal modes have their shift for that direction.", "The remaining notes are on the crystal's structure and ground state.", "In our tests on five chlorides and bromides, the gap in r²SCAN with a U was up to 1.5 eV too narrow. We have tested no fluoride, whose gap may be several eV too narrow.", "r²SCAN+U can choose the wrong magnetic order, or give one to a crystal that really has none."], "values": {"has_imaginary_modes": false, "highest_frequency_cm-1": 520, "optical_frequencies_at_gamma_cm-1": [116, 116, 116, 192, 192, 192, 236, 236, 236, 436, 436, 436], "highest_longitudinal_frequency_at_gamma_cm-1": 520, "frequencies_at_zone_boundary_cm-1": {"X": [81, 81, 113, 113, 117, 167, 167, 188, 200, 224, 224, 348, 436, 436, 471], "M": [84, 95, 95, 108, 155, 169, 169, 187, 187, 237, 314, 314, 406, 435, 496], "R": [97, 97, 97, 104, 104, 104, 215, 215, 215, 301, 301, 301, 406, 406, 512]}, "dispersion_cm-1": {"(ζ, 0, 0)": {"ζ = 0": [0, 0, 0, 116, 116, 134, 192, 192, 192, 236, 236, 257, 436, 436, 520], "ζ = 1/8*": [26, 26, 56, 116, 116, 145, 190, 190, 193, 234, 234, 264, 436, 436, 517], "ζ = 1/4*": [51, 51, 92, 114, 114, 169, 184, 184, 196, 229, 229, 289, 436, 436, 507], "ζ = 3/8*": [72, 72, 111, 113, 113, 174, 174, 184, 199, 225, 225, 326, 436, 436, 486], "ζ = 1/2": [81, 81, 113, 113, 117, 167, 167, 188, 200, 224, 224, 348, 436, 436, 471]}, "(ζ, ζ, 0)": {"ζ = 0": [0, 0, 0, 116, 116, 134, 192, 192, 192, 236, 236, 257, 436, 436, 520], "ζ = 1/8*": [36, 48, 70, 115, 129, 142, 187, 189, 195, 231, 240, 266, 434, 436, 517], "ζ = 1/4": [68, 75, 100, 116, 145, 169, 177, 181, 205, 216, 259, 287, 427, 436, 510], "ζ = 3/8*": [83, 88, 99, 125, 133, 173, 183, 185, 192, 226, 294, 306, 415, 435, 500], "ζ = 1/2": [84, 95, 95, 108, 155, 169, 169, 187, 187, 237, 314, 314, 406, 435, 496]}, "(ζ, ζ, ζ)": {"ζ = 0": [0, 0, 0, 116, 116, 134, 192, 192, 192, 236, 236, 257, 436, 436, 520], "ζ = 1/8*": [53, 53, 79, 128, 128, 141, 182, 193, 193, 237, 237, 267, 434, 434, 517], "ζ = 1/4*": [82, 82, 98, 142, 142, 156, 184, 199, 199, 250, 250, 279, 427, 427, 516], "ζ = 3/8*": [94, 94, 96, 121, 121, 122, 211, 211, 214, 282, 282, 290, 415, 415, 515], "ζ = 1/2": [97, 97, 97, 104, 104, 104, 215, 215, 215, 301, 301, 301, 406, 406, 512]}}, "density_of_states": {"bin_width_cm-1": 40, "percent_of_modes": [0, 4, 19, 14, 16, 15, 5, 6, 1, 0, 13, 0, 7]}, "mean_frequency_cm-1": 227, "mean_frequency_by_element_cm-1": {"Rb": 94, "V": 265, "F": 259}, "debye_temperature_of_the_mean_frequency_K": 436, "widest_gap_cm-1": 58, "branch_groups": [{"branches": 12, "range_cm-1": [0, 348], "kinetic_energy_percent": {"F": 54, "Rb": 25, "V": 21}}, {"branches": 2, "range_cm-1": [406, 436], "kinetic_energy_percent": {"F": 80, "V": 20}}, {"branches": 1, "range_cm-1": [471, 520], "kinetic_energy_percent": {"F": 88, "V": 12}}], "zero_point_energy_meV_per_atom": 42.3, "vibrational_free_energy_meV_per_atom": {"50 K": 42, "100 K": 39, "200 K": 24, "298 K": -1, "600 K": -117, "1000 K": -330}, "vibrational_entropy_J_per_K_mol_atoms": {"50 K": 2.3, "100 K": 8.6, "200 K": 19.9, "298 K": 28.3, "600 K": 44.6, "1000 K": 57.1}, "isochoric_heat_capacity_J_per_K_mol_atoms": {"50 K": 5.4, "100 K": 12.8, "200 K": 19.6, "298 K": 22.1, "600 K": 24.2, "1000 K": 24.7}, "isochoric_specific_heat_at_298_K_J_per_g_K": 0.572, "mean_on_site_force_constant_N_per_m": {"Rb": 49, "V": 246, "F": 94}, "rms_displacement_along_one_axis_at_298_K_Å": {"Rb": 0.107, "V": 0.07, "F": 0.111}, "rms_displacement_along_one_axis_at_0_K_Å": {"Rb": 0.047, "V": 0.04, "F": 0.066}}, "structure": {"cell": {"a": 4.188}, "sites": [["Rb", "1a", 0, 0, 0], ["V", "1b", 0.5, 0.5, 0.5], ["F", "3c", 0, 0.5, 0.5]], "relaxed_in": "r²SCAN+U (U = 1 eV on V)", "starting_structure": "a measured one from the Crystallography Open Database"}, "ground_state": {"method": "r²SCAN+U", "program": "dft", "energy_above_hull_meV_per_atom": 0, "magnetic_order": "antiferromagnetic"}, "notes_on_the_results": {"notes": ["The zone's boundary is listed only where a wave doubles the cell. The softest mode there has 96% of its kinetic energy on Rb, and moves the atoms mostly across the wavevector. Rb moves furthest.", "The forces are those of its calculated antiferromagnetic order at 0 K."]}, "run_times": {"this_property": ["r²SCAN+U single point (10 atoms, 128 k-points, spin-polarised): 17 s on 4 vCPUs (Intel Xeon).", "r²SCAN+U single point, 15 runs (spin-polarised): from 9 s (10 atoms, 128 k-points) to 67 s (40 atoms, 32 k-points) on 16 vCPUs (Intel Xeon), summing to 7.3 min.", "PBEsol+U single point, 2 runs (10 atoms, spin-polarised): 8 s (4×4×4 k-mesh) and 11 s (7×7×7 k-mesh) on 4 vCPUs (Intel Xeon).", "PBEsol+U relaxation (10 atoms, 4×4×4 k-mesh, spin-polarised, 4 steps): 12 s on 4 vCPUs (Intel Xeon).", "PBEsol+U single point with band energies, 3 runs (10 atoms, 7×7×7 k-mesh, spin-polarised): from 11 s (bands at 12 k-points) to 15 s (bands at 33 k-points) on 4 vCPUs (Intel Xeon), summing to 40 s.", "PBEsol+U DFPT permittivity and Born charges with their ground state (10 atoms, 4×4×4 k-mesh, further k-points of its own for the field's response, spin-polarised): 28 s on 4 vCPUs (Intel Xeon).", "phonopy, phonon spectrum and thermal properties from given force constants (5 atoms): 2 s on 4 vCPUs (AMD EPYC).", "phonopy, phonon density of states from given force constants (5 atoms): 2 s on 4 vCPUs (AMD EPYC).", "phonopy, phonon dispersion from given force constants (5 atoms): 1 s on 4 vCPUs (AMD EPYC).", "Together these used 2.1 vCPU-hours."]}}